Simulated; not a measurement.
{"formula": "TaMoB3", "space_group": "Cmcm", "property": "Bader charges", "method": {"name": "r²SCAN, with Bader's analysis of the density", "program": "our DFT code", "known_error": "In our tests on over 100 crystals, our DFT code's and VASP's mean charges of an element differed by 0.01 e in the median, and by about 0.3 e at most, in perchlorates, where our DFT code's match a calculation with all the electrons."}, "notes": ["Sites are numbered by element in the order of the structure's list, and are given only where an element's atoms differ by 0.05 e or more.", "A Bader charge is not an oxidation state: in a salt it's usually smaller, and in an alloy it also counts how the atoms share the space.", "Our own script averages the atoms' charges, and gives any maximum of the density on a bond between two like atoms of a non-metal or metalloid to those atoms.", "Electrons between the atoms, as in an electride, count as an atom's unless the density has a maximum there.", "The values leave out spin–orbit coupling."], "values": {"mean_charges_e": {"Ta": 1.58, "Mo": 0.74, "B": -0.77}, "charges_of_unlike_sites_e": {"B1": -0.79, "B2": -0.81, "B3": -0.72}, "mean_basin_volumes_Å3": {"Ta": 11.0, "Mo": 12.8, "B": 8.1}}, "structure": {"cell": {"a": 3.235, "b": 19.198, "c": 3.094}, "sites": [["Ta", "4c", 0, 0.0709, 0.25], ["Mo", "4c", 0, 0.7991, 0.25], ["B", "4c", 0, 0.3823, 0.25], ["B", "4c", 0, 0.4768, 0.25], ["B", "4c", 0, 0.6694, 0.25]], "relaxed_in": "r²SCAN", "starting_structure": "a calculated one, made by putting other elements into a structure from the Materials Project or the Crystallography Open Database and relaxing it with the learned potential PET-OMat"}, "ground_state": {"method": "r²SCAN", "program": "our DFT code", "energy_above_hull_meV_per_atom": 16, "magnetic_order": "none"}, "run_times": {"this_property": ["Our DFT code, r²SCAN single point with Bader charges (10 atoms, 900 k-points): 38 s on 4 vCPUs (AMD EPYC)."]}}